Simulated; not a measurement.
{"formula": "K2ZrGe2O7", "space_group": "C2/c", "property": "point defect", "of": {"defect": "F on O's site", "site": ["O", "8f", 0.1319, 0.0599, 0.4587]}, "method": {"name": "r²SCAN supercell at one k-point, searched from several starting structures in PBEsol, corrected for its size, and set against HSE06's band edges", "program": "VASP 6.6.1, with our DFT code for the band edges and the permittivity, and pydefect 0.10.1 for the correction"}, "notes": ["The remaining notes are on the crystal's structure and ground state.", "The gap in r²SCAN is typically 20 to 30% too narrow, by our tests."], "caution": "Some of these results are doubtful; see the notes after them.", "structure": {"cell": {"a": 9.992, "b": 5.56, "c": 12.964, "beta": 105.21}, "sites": [["K", "8f", 0.1502, 0.2088, 0.6795], ["Zr", "4c", 0.25, 0.25, 0], ["Ge", "8f", 0.0363, 0.2811, 0.3781], ["O", "4e", 0, 0.1391, 0.25], ["O", "8f", 0.1221, 0.4488, 0.8716], ["O", "8f", 0.1268, 0.3404, 0.1022], ["O", "8f", 0.1319, 0.0599, 0.4587]], "relaxed_in": "r²SCAN", "starting_structure": "a measured one from the Crystallography Open Database"}, "values": {"host_band_gap_eV": 5.94, "stable_charges": [1, -1], "transition_levels": [{"charges": "+1/-1", "above_valence_band_eV": 4.17, "below_conduction_band_eV": 1.77}], "formation_energy_with_fermi_level_at_valence_band_top_eV": {"+1": -2.61, "0": 1.77, "-1": 5.74}, "formation_energy_with_fermi_level_in_mid_gap_eV": 0.36, "growth_for_these_energies": {"favours_the_defect": "most", "chemical_potentials_from_elements_at_0_K_eV": {"F": -3.94, "O": -2.77}, "in_equilibrium_with": ["elemental Ge", "solid K₃ZrF₇ (structure by analogy)", "solid K₄Ge₉O₂₀ from the Materials Project", "solid ZrGeO₄ from the Materials Project"]}, "capture_of_a_carrier": {"charge_before": -1, "captures": "hole", "zero_phonon_line_eV": 3.96, "relaxation_energy_eV": 1.5, "mean_phonon_energy_meV": 57, "huang_rhys_factor": null, "classical_barrier_to_nonradiative_capture_eV": 1.01, "emission_peak_if_radiative_eV": 2.46, "emission_width_at_300_K_eV": 0.77}}, "ground_state": {"method": "r²SCAN", "program": "our DFT code", "energy_above_hull_meV_per_atom": 0, "magnetic_order": "none"}, "notes_on_the_results": {"notes": ["Charges from +1 to −1 were calculated, in a supercell of 72 atoms whose images lie 9.7 Å apart. There, at one mean-value k-point, away from Γ, VASP relaxed 13 defect structures with PBEsol, and then, with r²SCAN, the best at each charge that the defect held. A relaxation stops, often at its first step in the second functional, once it is predicted to gain under 4 meV more in the first or 8 meV in the second, and that gain is counted. One that runs out of steps may have up to 50 meV left. The size correction (after Kumagai and Oba) uses a static permittivity of 10.4 to 13.9 by axis. Of three sites it is on the one that is lowest at a charge of +1, by 0.17 and 0.61 eV in PBEsol. Its other charges were started only there, and on another site its levels may differ. Of the four sites that O has, only three were calculated.", "Aligned by the mean electrostatic potential, HSE06's valence-band top lies 0.79 eV below r²SCAN's, and its conduction-band bottom 0.32 eV above r²SCAN's, whose gap is 4.83 eV with the supercell's settings. Unless it is said below, a deep level stays put while those edges move, so its depth changes by that edge's shift.", "The level (+1/−1) takes more than one electron at once (negative U), and there the charge 0 lies 0.21 eV higher.", "At a charge of +1, it has 1 Ge at 1.83 Å and 1 Zr at 2.40 Å, where O had 1 Ge at 1.73 Å and 1 Zr at 2.08 Å. At a charge of −1, it has 1 Zr at 2.00 Å, 1 Ge at 2.37 Å and 1 K at 2.64 Å, where O had 1 Ge at 1.73 Å and 1 Zr at 2.08 Å, and lies 0.9 Å off the site.", "At a charge of −1 the defect can capture a hole from the valence-band top, which frees 3.96 eV. The atoms then move, by 5.9 amu^½ Å in mass-weighted distance, and give 1.50 eV to phonons, so the emission peaks at 2.46 eV. Of that relaxation, 0.40 eV is the correction for the cell's size, mostly for the ions' polarisation beyond it. The motion and its forces are only those within the cell. By the forces that set off that motion, the phonons' mean energy is 57 meV, and so the Huang–Rhys factor is 26. That makes the band 0.69 eV wide at half its height in the cold, and 0.77 eV at 300 K. The two states' parabolas cross 1.0 eV up, which is the classical barrier to capture without light. Any error in HSE06's gap passes into these energies. This capture is at the level (0/−1), 3.96 eV above the valence-band top and 1.98 eV below the conduction-band bottom. That isn't among the levels above, since the state at a charge of 0 misses being stable by 0.21 eV where it comes nearest. In that state, with one unpaired electron and 43% of the atoms' spin on one Ge, it has 1 Zr at 2.08 Å and 1 Ge at 2.14 Å, where O had 1 Ge at 1.73 Å and 1 Zr at 2.08 Å, and lies 0.3 Å off the site. Stiff modes rule the phonons' mean energy, and far softer ones the atoms' motion, so that Huang–Rhys factor can't be trusted. The hole is taken from its band's edge, though by this method it first traps itself in this crystal, by 1.11 eV, which would lower the zero-phonon line by as much. In our tests in GaN, this method's emission peaks were 0.15 to 0.9 eV too low.", "F₂ and O₂ are taken as no richer than at 1000 K and 1 bar, and all else is at 0 K. With the Fermi level less than 2.61 eV above the valence-band top, or less than 0.20 eV below the conduction-band bottom, its energy is below zero, so it would form until it had pushed the Fermi level back.", "Only the nearest neighbours are listed, so longer bonds may be left out. HSE06 often makes so wide a gap too narrow, by a few tenths of an eV or, in the widest, by over 2 eV, so levels may lie further from one edge or both than is given, and one just inside the true gap may be missed. The edges' error also passes into the formation energies of charged states, and of those with a shallow or localised carrier."], "on_the_method": {"known_error": "Twenty donors' levels were 0.15 eV from measured ones on average, but the seven deeper than 0.1 eV were 0.4 off and the worst 1.4; formation energies were 0.5 eV off for Schottky and Frenkel pairs, nearly all in halides, and a like calculation of neutral oxygen vacancies was 0.8 eV off."}}, "run_times": {"this_property": ["Our DFT code, r²SCAN single point (24 atoms, 32 k-points): 12 s on 4 vCPUs (AMD EPYC).", "Our DFT code, HSE06 single point with band energies (24 atoms, 15 k-points, bands at 2 k-points): 73 s on 16 vCPUs (Intel Xeon).", "Our DFT code, r²SCAN single point with band energies (24 atoms, 54 k-points, bands at 4 k-points): 30 s on 4 vCPUs (Intel Xeon).", "Our DFT code, r²SCAN DFPT Γ-point phonons, permittivity and Born charges with their ground state (24 atoms, 32 k-points, further k-points of its own for the field's response): 41 s on 16 vCPUs (AMD EPYC).", "pydefect, finite-size charge corrections, 13 runs: 2 to 4 s each on 4 vCPUs, summing to 34 s.", "Its runs, timed or not, include those on the perfect crystal, and any on an element, but not those behind its hull of competing phases."]}}